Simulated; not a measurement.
{"formula": "SrIn6Sn2", "space_group": "P4/mmm", "property": "band gap", "method": {"name": "HSE06, without phonons or spin–orbit coupling", "program": "dft", "known_error": "In our tests HSE06 closed several narrow gaps, of up to 0.3 eV, and an optical one of 0.75 eV. A zero can also be false where the real crystal has a lower symmetry."}, "notes": ["The remaining notes are on the crystal's structure and ground state.", "r²SCAN puts grey tin, the reference for Sn, about 0.1 eV per atom too far below white tin, the metal (against the real difference in Mehl et al., arXiv:2010.07168). So a metal's formation energy can be about 0.1 eV too high for each Sn atom, as our fit to measured intermetallics also finds, with a wide scatter. That changes its energy above the hull only where elemental Sn is a competing phase."], "caution": "The crystal's structure or ground state is in some doubt; see the notes after the results.", "structure": {"cell": {"a": 4.6, "c": 12.237}, "sites": [["Sr", "1a", 0, 0, 0], ["In", "1b", 0, 0, 0.5], ["In", "1d", 0.5, 0.5, 0.5], ["In", "4i", 0, 0.5, 0.2892], ["Sn", "2h", 0.5, 0.5, 0.1205]], "relaxed_in": "r²SCAN", "starting_structure": "a calculated one from the Alexandria database"}, "values": {"band_gap_eV": 0.0, "band_gap_with_spin_orbit_eV": null}, "ground_state": {"method": "r²SCAN", "program": "dft", "energy_above_hull_meV_per_atom": 76, "band_gap_eV": 0.0, "band_gap_with_spin_orbit_eV": 0.0, "magnetic_order": "none"}, "notes_on_the_results": {"notes": ["HSE06 with spin–orbit coupling wasn't run, since so plain a metal would have no gap with it either.", "The remaining notes are on the crystal's structure and ground state.", "Another structure of this formula, one from Alexandria in space group P-3m1, lies 17 meV per atom below the crystal."]}, "run_times": {"this_property": ["HSE06 single point with band energies (9 atoms, 64 k-points, bands at 6 k-points): 15 s on 16 vCPUs (AMD EPYC)."]}}